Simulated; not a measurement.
{"formula": "C", "crystal": "diamond", "space_group": "Fd-3m", "property": "how much a point defect lowers the lattice thermal conductivity", "of": {"defect": "Cu on C's site", "site": "8a (0.125, 0.125, 0.125)", "charge": 0, "unpaired_electrons": 3, "guest's_distance_from_that_site_in_r²SCAN_Å": 0.0, "masses_amu": {"Cu": 63.5, "C": 12.0}, "1e20_per_cm3_as_percent_of_the_atoms": 0.056}, "series": ["Defects on C's site in diamond, at a charge of 0, as scatterers of heat", "Cu on C's site in diamond, at each charge, as a scatterer of heat", "Cu on C's site in different crystals, at a charge of 0, as a scatterer of heat"], "method": {"programs": "VASP 6.6.1 for the forces, phono3py 4.13 for three-phonon scattering and the Boltzmann equation, FourPhonon 1.3 for four-phonon scattering, and our own scripts for the sum over the three lowest branches, isotope scattering (by Tamura's formula), relaxations, force constants and T-matrix", "steps": ["The defect's spin and starting structure were taken from a separate search of ours in VASP, among several structures. By that search's energies in r²SCAN, set against HSE06's band edges, this is its stable charge for Fermi levels from 1.07 to 2.89 eV above the valence-band top, in a gap of 5.3 eV.", "It was relaxed in r²SCAN in supercells of 64 and 216 sites, and from r²SCAN's structure in HSE06 and in PBEsol in 64, each at that method's own lattice constants, with its spin held. Since one k-point can distort a defect in the small supercell, r²SCAN relaxed it there with 4 symmetric ones, and the force that one alone then leaves was taken out of the other two methods' relaxations. Its distances and stretching constants are given for the large supercell in r²SCAN, and for the small one in the other two. ", "In each of those, force constants were calculated for the guest and its first neighbours, and for any far-moved or spin-bearing atoms and their neighbours, by moves of ±0.02 Å, with symmetry used for equivalent atoms. In r²SCAN's small supercell that was done for the nearest 17 atoms, out to about the second neighbours, and every method takes the outer ones' part from there. HSE06 and PBEsol take the change from the small supercell to the large one from r²SCAN. Further out, to about 7 Å, the change in the force constants comes from the defect's strain and the pure crystal's third-order constants.", "Each phonon's rate of scattering is the T-matrix's, which holds to all orders for one defect in an endless crystal (after Mingo and others, 2010). It's averaged over the defect's orientations, multiplied by the concentration, and added to the phonon's other rates. A rate that is given for a frequency is a weighted mean over the phonons within about 12% of it, each scaled to it as the fourth power (or within about 20% and as the square, for the pure crystal's). So near a sharp resonance it can be far from the rate at that very frequency. Mass and bonds interfere, so their separate parts don't add up to the whole. A resonance here is a frequency at which one scattering channel's phase shift rises through an odd multiple of π/2, where that channel scatters as strongly as it can. It may be sharp or very broad, and is counted only if the shift goes on by at least 0.1π before it falls back. The shifts are found with the crystal's spectrum smoothed over about 0.2% of its highest frequency, so a resonance that needs a sharper feature of that spectrum, such as a flat band's edge, isn't counted. In 200 tests on coarser grids of frequencies and wavevectors, 96% gave the same result within 3%. In the others the lowest resonance moved by up to 60%, or was found on only one grid.", "The pure crystal was relaxed in each method, at 0 K and with no thermal expansion. HSE06's was relaxed in r²SCAN with the hybrid's change in the forces and stress added, as found in a supercell of 64 atoms.", "Its harmonic force constants come from moving each atom by ±0.02 Å, in r²SCAN in a supercell of 216 atoms. HSE06's and PBEsol's are those, plus the method's own difference from r²SCAN in 64 atoms. Each supercell has one k-point, away from Γ, and a cutoff of 420 eV.", "Its third- and fourth-order constants were fitted to the forces in small, randomly shaken supercells, in r²SCAN and in PBEsol. HSE06 has no fit of its own. It takes r²SCAN's, with the third order multiplied by 1.06, the ratio of the two methods' cubic forces in one shaken supercell.", "The conductivity is the lattice's alone, with three-phonon, four-phonon and natural isotope scattering, and is a mean over directions unless one is named. Relaxation times were summed over a mesh of 29,791 wavevectors, except in the three lowest branches, which our own script summed over 6,000 distinct ones that crowd towards Γ. There the three- and four-phonon rates are interpolated, with the three-phonon ones near Γ calculated on meshes two and four times as fine. For longer waves than were calculated, both are taken to fall as the square of the frequency. What the full solution of the Boltzmann equation adds to the relaxation times' result was taken from a mesh of 9,261 wavevectors, and the tunnelling between branches was added."], "known_error": "This method missed our pass mark against measurements at 300 K. For 11 impurities that give few free carriers, r²SCAN's added thermal resistivity is typically off by a factor of 1.6, either way, where the mark was 1.5. The worst three are off by 2.5 to 3, and the conductivity itself typically by 22%. Of 21 pairs of their samples that differ clearly, 15 are in the right order. A twelfth impurity gave no result. The change in the force constants is cut off beyond the nearest atoms, in every method alike. Against r²SCAN's own forces for a frozen sound wave, on ten dopants, that put the bonds' part of the scattering off by about 10% in the middle of the acoustic band, and by a typical factor of 1.5 (2.7 at worst) at the lowest frequencies tested, either way. Against published calculations of 12 defects, r²SCAN's added resistivity is within 40% for nine. For three shallow dopants it's about two to four times smaller than theirs, which we haven't explained."}, "results": {"r²SCAN": {"mean_conductivity_at_300_K_W_per_m_K": {"pure": 2250, "1e17 per cm³": 2230, "1e18 per cm³": 2090, "1e19 per cm³": 1490, "1e20 per cm³": 558, "1e21 per cm³": 163}, "defects_per_cm3_that_lower_it_by": {"a tenth": 1.5e+18, "half": 2.3e+19}, "with_1e20_defects_per_cm3": {"fall_at_300_K_percent": 75, "added_thermal_resistivity_at_300_K_m_K_per_kW": 1.3, "conductivity_at_300_K_with_part_of_the_scattering_W_per_m_K": {"the change of mass alone": 595, "the change of the bonds alone": 815}, "other_conductivities_W_per_m_K": {"at 200 K": {"pure": 4770, "with_defects": 868}, "at 400 K": {"pure": 1540, "with_defects": 493}, "at 600 K": {"pure": 964, "with_defects": 427}, "with boundaries that limit free paths to 20 nm, at 300 K": {"pure": 77.9, "with_defects": 63.5}, "with boundaries that limit free paths to 100 nm, at 300 K": {"pure": 314, "with_defects": 174}, "with boundaries that limit free paths to 1000 nm, at 300 K": {"pure": 1220, "with_defects": 334}}, "below_which_half_of_the_heat_is_carried_by_relaxation_times_at_300_K": {"frequency_THz": {"pure": 14}, "free_path_nm": {"pure": 500}}, "mean_scattering_rates_of_phonons_at_300_K_per_ns": {"4 THz": {"by_the_defects": 1.9, "by_their_mass_alone": 1.0, "by_their_bonds_alone": 0.21, "in_the_pure_crystal": 4.3}, "6 THz": {"by_the_defects": 61, "by_their_mass_alone": 8.2, "by_their_bonds_alone": 1.2, "in_the_pure_crystal": 8.7}, "8 THz": {"by_the_defects": 390, "by_their_mass_alone": 61, "by_their_bonds_alone": 4.5, "in_the_pure_crystal": 13}, "12 THz": {"by_the_defects": 53, "by_their_mass_alone": 310, "by_their_bonds_alone": 100, "in_the_pure_crystal": 19}, "16 THz": {"by_the_defects": 95, "by_their_mass_alone": 81, "by_their_bonds_alone": 140, "in_the_pure_crystal": 21}, "24 THz": {"by_the_defects": 110, "by_their_mass_alone": 75, "by_their_bonds_alone": 93, "in_the_pure_crystal": 40}}}, "lowest_resonance": {"frequency_THz": 7.2}, "the_guest's_neighbours": [{"to": "4 C", "distance_Å": 1.79, "stretching_constant_eV_per_Å2": 19.8}], "C's_neighbours_in_the_pure_crystal": [{"to": "4 C", "distance_Å": 1.54, "stretching_constant_eV_per_Å2": 13.8}], "principal_stiffnesses_against_moving_that_atom_alone_eV_per_Å2": {"Cu": [31.8, 31.8, 31.8], "C in the pure crystal": [46.2, 46.2, 46.2]}}, "HSE06": {"mean_conductivity_at_300_K_W_per_m_K": {"pure": 2510, "1e17 per cm³": 2480, "1e18 per cm³": 2320, "1e19 per cm³": 1650, "1e20 per cm³": 608, "1e21 per cm³": 176}, "defects_per_cm3_that_lower_it_by": {"a tenth": 1.4e+18, "half": 2.2e+19}, "with_1e20_defects_per_cm3": {"fall_at_300_K_percent": 76, "added_thermal_resistivity_at_300_K_m_K_per_kW": 1.2, "conductivity_at_300_K_with_part_of_the_scattering_W_per_m_K": {"the change of mass alone": 654, "the change of the bonds alone": 891}, "other_conductivities_W_per_m_K": {"at 200 K": {"pure": 5440, "with_defects": 945}, "at 400 K": {"pure": 1700, "with_defects": 535}, "at 600 K": {"pure": 1060, "with_defects": 465}, "with boundaries that limit free paths to 20 nm, at 300 K": {"pure": 79.3, "with_defects": 64.8}, "with boundaries that limit free paths to 100 nm, at 300 K": {"pure": 323, "with_defects": 179}, "with boundaries that limit free paths to 1000 nm, at 300 K": {"pure": 1300, "with_defects": 350}}, "below_which_half_of_the_heat_is_carried_by_relaxation_times_at_300_K": {"frequency_THz": {"pure": 14}, "free_path_nm": {"pure": 580}}, "mean_scattering_rates_of_phonons_at_300_K_per_ns": {"4 THz": {"by_the_defects": 2.0, "by_their_mass_alone": 0.96, "by_their_bonds_alone": 0.23, "in_the_pure_crystal": 3.3}, "6 THz": {"by_the_defects": 83, "by_their_mass_alone": 7.6, "by_their_bonds_alone": 1.3, "in_the_pure_crystal": 6.9}, "8 THz": {"by_the_defects": 260, "by_their_mass_alone": 54, "by_their_bonds_alone": 5.1, "in_the_pure_crystal": 11}, "12 THz": {"by_the_defects": 50, "by_their_mass_alone": 340, "by_their_bonds_alone": 150, "in_the_pure_crystal": 17}, "16 THz": {"by_the_defects": 95, "by_their_mass_alone": 85, "by_their_bonds_alone": 130, "in_the_pure_crystal": 19}, "24 THz": {"by_the_defects": 110, "by_their_mass_alone": 74, "by_their_bonds_alone": 97, "in_the_pure_crystal": 38}}}, "lowest_resonance": {"frequency_THz": 7.1}, "the_guest's_neighbours": [{"to": "4 C", "distance_Å": 1.78, "stretching_constant_eV_per_Å2": 20.6}], "C's_neighbours_in_the_pure_crystal": [{"to": "4 C", "distance_Å": 1.53, "stretching_constant_eV_per_Å2": 15.6}], "principal_stiffnesses_against_moving_that_atom_alone_eV_per_Å2": {"Cu": [31.5, 31.5, 31.5], "C in the pure crystal": [48.9, 48.9, 48.9]}}, "PBEsol": {"mean_conductivity_at_300_K_W_per_m_K": {"pure": 2220, "1e17 per cm³": 2200, "1e18 per cm³": 2060, "1e19 per cm³": 1480, "1e20 per cm³": 560, "1e21 per cm³": 161}, "defects_per_cm3_that_lower_it_by": {"a tenth": 1.5e+18, "half": 2.4e+19}, "with_1e20_defects_per_cm3": {"fall_at_300_K_percent": 75, "added_thermal_resistivity_at_300_K_m_K_per_kW": 1.3, "conductivity_at_300_K_with_part_of_the_scattering_W_per_m_K": {"the change of mass alone": 599, "the change of the bonds alone": 828}, "other_conductivities_W_per_m_K": {"at 200 K": {"pure": 4770, "with_defects": 872}, "at 400 K": {"pure": 1510, "with_defects": 494}, "at 600 K": {"pure": 934, "with_defects": 424}, "with boundaries that limit free paths to 20 nm, at 300 K": {"pure": 79.5, "with_defects": 64.9}, "with boundaries that limit free paths to 100 nm, at 300 K": {"pure": 319, "with_defects": 177}, "with boundaries that limit free paths to 1000 nm, at 300 K": {"pure": 1210, "with_defects": 338}}, "below_which_half_of_the_heat_is_carried_by_relaxation_times_at_300_K": {"frequency_THz": {"pure": 14}, "free_path_nm": {"pure": 490}}, "mean_scattering_rates_of_phonons_at_300_K_per_ns": {"4 THz": {"by_the_defects": 2.1, "by_their_mass_alone": 1.1, "by_their_bonds_alone": 0.23, "in_the_pure_crystal": 4.1}, "6 THz": {"by_the_defects": 78, "by_their_mass_alone": 9.0, "by_their_bonds_alone": 1.3, "in_the_pure_crystal": 8.2}, "8 THz": {"by_the_defects": 300, "by_their_mass_alone": 71, "by_their_bonds_alone": 4.8, "in_the_pure_crystal": 13}, "12 THz": {"by_the_defects": 53, "by_their_mass_alone": 270, "by_their_bonds_alone": 120, "in_the_pure_crystal": 19}, "16 THz": {"by_the_defects": 100, "by_their_mass_alone": 77, "by_their_bonds_alone": 140, "in_the_pure_crystal": 22}, "24 THz": {"by_the_defects": 100, "by_their_mass_alone": 77, "by_their_bonds_alone": 86, "in_the_pure_crystal": 42}}}, "lowest_resonance": {"frequency_THz": 7.1}, "the_guest's_neighbours": [{"to": "4 C", "distance_Å": 1.78, "stretching_constant_eV_per_Å2": 20.1}], "C's_neighbours_in_the_pure_crystal": [{"to": "4 C", "distance_Å": 1.54, "stretching_constant_eV_per_Å2": 14.2}], "principal_stiffnesses_against_moving_that_atom_alone_eV_per_Å2": {"Cu": [31.1, 31.1, 31.1], "C in the pure crystal": [45.1, 45.1, 45.1]}}}, "agreement": "At 300 K, 1e20 of these defects per cm³ lower the mean conductivity by 75% in r²SCAN, 76% in HSE06 and 75% in PBEsol. So the methods agree closely on the added resistivity, whose largest value is 1.08 times the smallest. Beside that of the C that it replaces, the guest's mean stiffness is 31% lower in r²SCAN, 35% lower in HSE06 and 31% lower in PBEsol. In every method the change of mass alone scatters more than that of the bonds. The lowest resonance is at 7.2 THz in r²SCAN, 7.1 THz in HSE06 and 7.1 THz in PBEsol.", "structure": {"host": {"cell_in_Å": {"r²SCAN": {"a": 3.561}, "HSE06": {"a": 3.543}, "PBEsol": {"a": 3.555}}, "sites_in_r²SCAN": [["C", "8a", 0.125, 0.125, 0.125]], "origin_choice": 2, "starting_structure": "a measured one from the Crystallography Open Database"}, "the_guest's_place_in_r²SCAN_as_fractions_of_the_cell": [0.125, 0.125, 0.125], "nearby_atoms_in_r²SCAN_in_Å_from_the_guest_with_x_along_a_and_y_in_the_plane_of_a_and_b": [["Cu", 0.0, 0.0, 0.0], ["C", 1.03, -1.03, 1.03], ["C", 1.03, 1.03, -1.03], ["C", -1.03, 1.03, 1.03], ["C", -1.03, -1.03, -1.03], ["C", -0.01, -1.81, -1.81], ["C", 1.81, 0.01, -1.81], ["C", 1.81, -1.81, 0.01], ["C", -0.01, 1.81, 1.81], ["C", -1.81, -1.81, -0.01], ["C", -1.81, 0.01, 1.81], ["C", 1.81, 1.81, -0.01], ["C", 0.01, 1.81, -1.81], ["C", -1.81, -0.01, -1.81], ["C", -1.81, 1.81, 0.01], ["C", 0.01, -1.81, 1.81], ["C", 1.81, -0.01, 1.81]]}, "notes": {"on all the methods": ["These values are for this defect alone, spread at random, with no clusters or precipitates. The higher concentrations may be far more than the crystal can dissolve.", "Scattering by the defect's spin, or by its hopping between equivalent distortions, is left out.", "Spin–orbit coupling is left out.", "In r²SCAN, the added resistivity at 1e20 per cm³ changes by 1% without the finest mesh of wavevectors, by relaxation times, and by 1.4% if the second neighbours' own force constants come from the strain alone.", "In the small supercell, one k-point leaves a force of up to 0.25 eV/Å in r²SCAN on the structure that was relaxed with several. So the defect feels its periodic images strongly there, and the other methods' differences from r²SCAN are less sure.", "The pure crystal's own force constants and scattering rates were calculated once beforehand, in 65 core-hours, which the runs below leave out."]}, "run_times": ["r²SCAN relaxation in VASP, 2 runs (64 to 216 atoms): 364 to 1,113 s each on 32 vCPUs (AMD EPYC, Intel Xeon).", "r²SCAN relaxation in VASP (64 atoms): 200 s on 16 vCPUs (AMD EPYC).", "r²SCAN force constants in VASP (64 atoms): 441 s on 16 vCPUs (AMD EPYC).", "the change in the force constants, and the supercell's stability, 4 runs: 2 to 3 s each on 4 vCPUs (AMD EPYC).", "r²SCAN force constants in VASP, 2 runs (216 atoms): 908 to 1,486 s each on 32 vCPUs (AMD EPYC, Intel Xeon).", "the T-matrix, and the Boltzmann equation in phono3py, 3 runs: 286 to 420 s each on 16 vCPUs (AMD EPYC).", "the scattering's phase shifts, for any resonances, 3 runs: 61 to 99 s each on 16 vCPUs (AMD EPYC, Intel Xeon).", "HSE06 relaxation in VASP (64 atoms): 310 s on 16 vCPUs (AMD EPYC).", "HSE06 single point, with the orbitals' phases, in VASP (64 atoms): 193 s on 16 vCPUs (AMD EPYC).", "HSE06 force constants in VASP (64 atoms): 1,118 s on 16 vCPUs (AMD EPYC).", "PBEsol relaxation in VASP (64 atoms): 54 s on 16 vCPUs (Intel Xeon).", "PBEsol force constants in VASP (64 atoms): 195 s on 16 vCPUs (AMD EPYC)."]}